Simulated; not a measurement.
{"formula": "BiSb2", "space_group": "Cm", "property": "one free layer's structure and bands, and the energy to peel it off the crystal", "method": {"name": "r²SCAN+rVV10, with HSE06 for the gap that is marked so", "program": "dft", "known_error": "In our tests its exfoliation energies lay within the wide scatter of measurements for three crystals and 35% under the one measurement for a fourth, the gaps of 11 monolayers were on average a fifth narrower than tunnelling spectra give on a substrate (which itself narrows them), and the ionisation energies of three dichalcogenides were within 0.15 eV of the usual values on a substrate, so that with the narrow gaps their affinities came out 0.4 to 0.6 eV too large, while wide-gap BN's ionisation energy was 1.5 eV too small. Those tests were all without HSE06."}, "notes": ["Energies are for each Å² that the layer has in the crystal.", "A layer's two faces differ, and the crystal's layers all point one way, so the free layer's energy includes that of the field across it, which the crystal lacks.", "Here k is in the reciprocal vectors of the layer's cell.", "The layer is polar, so its ionisation energies and affinities are for its lower face and then its upper one, by the heights in its structure.", "The layer's other figures leave out spin–orbit coupling.", "The layer was relaxed with about 14 Å of vacuum between its images, keeping its symmetry, and wasn't tested for distortions or unstable vibrations. Its cell is converged to about 0.3% by its stress, with any steps made between relaxations in fixed cells.", "The space group and the ground state are the bulk crystal's, as are the sizes of the errors in the later notes, though their warnings about the method hold for the layer too."], "caution": "Some of these results are doubtful; see the notes after them.", "structure": {"free_layer": {"layer_group_in_its_standard_setting": "cm11", "cell": {"a": 4.145, "b": 10.948, "gamma": 100.91}, "columns": ["element", "x", "y", "height_Å"], "atoms": [["Bi", 0.3313, 0.6625, -0.844], ["Bi", 0.999, 0.998, -0.841], ["Sb", 0.6647, 0.3294, -0.762], ["Sb", 0.2192, 0.4383, 0.833], ["Sb", 0.8872, 0.7744, 0.842], ["Sb", 0.5551, 0.1102, 0.844]], "relaxed_in": "r²SCAN+rVV10"}, "bulk_crystal": {"cell": {"a": 8.156, "b": 4.403, "c": 10.844, "beta": 92.53}, "sites": [["Bi", "2a", 0, 0, 0], ["Bi", "2a", 0.3347, 0, 0.6608], ["Sb", "2a", 0.045, 0, 0.4813], ["Sb", "2a", 0.3762, 0, 0.1594], ["Sb", "2a", 0.6606, 0, 0.3296], ["Sb", "2a", 0.7119, 0, 0.82]], "relaxed_in": "r²SCAN+rVV10", "starting_structure": "a guess, made by putting other elements into another crystal's structure, and relaxing or resizing it with learned potentials"}}, "values": {"exfoliation_energy_meV_per_Å2": 25.4, "exfoliation_energy_meV_per_atom": 212, "exfoliation_energy_without_relaxing_the_layer_meV_per_Å2": 33.6, "layer_band_gap_eV": 1.29, "layer_gap_is_direct": null, "layer_least_direct_gap_eV": 1.31, "layer_least_direct_gap_at": "Γ", "layer_band_gap_hse06_eV": 1.5, "layer_band_gap_with_spin_orbit_eV": 0.7, "layer_ionisation_energy_eV": [4.56, 4.99], "layer_electron_affinity_eV": [3.28, 3.71], "layer_step_in_vacuum_level_eV": 0.43, "layer_magnetic_order": "none", "layer_thickness_between_outermost_nuclei_Å": 1.69, "layer_strain_when_freed_percent": {"least": -5.9, "greatest": -5.8}, "layer_spacing_in_the_crystal_Å": 3.87, "shortest_contact_between_layers_Å": 3.41}, "ground_state": {"method": "r²SCAN+rVV10", "program": "dft", "energy_above_hull_meV_per_atom": 8, "magnetic_order": "none"}, "notes_on_the_results": {"notes": ["The layer's gap comes out indirect, with its valence top at Γ and its conduction bottom at a point near k = (0.31, 0.35), but by under 0.1 eV, too little for the method to settle.", "In HSE06, by the DFT code, at the same positions and without spin–orbit coupling or a dipole correction, the layer's gap is 1.50 eV, direct or nearly so. The crystal's gap in HSE06 is zero.", "In the DFT code's r²SCAN+rVV10, with no dipole correction, the layer's gap is 0.70 eV with spin–orbit coupling and 1.29 eV without.", "The shortest contact between the crystal's layers is Sb–Sb, which may be partly a chemical bond, unlike those in the van der Waals crystals of our tests.", "The remaining notes are on the crystal's structure and ground state.", "The ground state's bands, in r²SCAN+rVV10, touch or overlap only slightly, and that functional can close a real gap."]}, "run_times": {"this_property": ["r²SCAN+rVV10 single point, 16 runs (6 atoms, 1,105 k-points): 26 to 46 s each on 16 vCPUs (AMD EPYC), summing to 9.0 min.", "r²SCAN+rVV10 single point, 3 runs (6 atoms, cell with vacuum): from 12 s (10 k-points) to 44 s (65 k-points) on 4 vCPUs (AMD EPYC), summing to 70 s.", "r²SCAN+rVV10 relaxation in a fixed cell, 6 runs (6 atoms, 65 k-points, cell with vacuum): from 18 s (6 steps) to 22 s (5 steps) on 16 vCPUs (AMD EPYC), summing to 2.0 min.", "r²SCAN+rVV10 single point with band energies, 6 runs (6 atoms, 18 k-points, cell with vacuum): from 24 s (bands at 15 k-points) to 38 s (bands at 27 k-points) on 4 vCPUs (AMD EPYC), summing to 3.1 min.", "HSE06 single point with band energies (6 atoms, 20 k-points, bands at 2 k-points): 27 s on 32 vCPUs (AMD EPYC).", "HSE06 single point with band energies (6 atoms, 72 k-points, bands at 8 k-points): 20 s on 16 vCPUs (AMD EPYC).", "r²SCAN+rVV10+SOC single point with band energies, 2 runs (6 atoms, 10 k-points, cell with vacuum): 16 s (bands at 13 k-points) and 20 s (with a search for the band edges over many further k-points) on 16 vCPUs (AMD EPYC).", "Together these used 3.7 vCPU-hours."]}}